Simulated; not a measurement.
{"formula": "YGaO3", "space_group": "P6_3/mmc", "property": "spin–orbit splittings at the band edges", "method": {"name": "r²SCAN with spin–orbit coupling", "program": "dft", "known_error": "In our tests on 11 semiconductors with no atom heavier than tellurium, r²SCAN's split-off energies were typically 5% under the measured ones (in Carrier and Wei, arXiv:cond-mat/0403409), while its gaps are usually too narrow, and its spin splittings have had only one test against measurement (Sakano et al., arXiv:1205.3005)."}, "notes": ["The bands, and so the gap, were made self-consistent with spin–orbit coupling, with no atom moved.", "The crystal has an inversion, which with time reversal keeps every level twofold, so no band's spins are split.", "The remaining notes are on the crystal's structure and ground state.", "Another structure of this formula, one from the Materials Project in space group P6_3cm, lies 18 meV per atom below the crystal.", "The gap in r²SCAN is typically 20 to 30% too narrow, by our tests."], "caution": "The crystal's structure or ground state is in some doubt; see the notes after the results.", "values": {"r²SCAN_gap_without_the_coupling_eV": 3.29, "r²SCAN_gap_with_the_coupling_eV": 3.29, "valence_top_at": "K", "conduction_bottom_at": "Γ", "valence_spin_splitting_meV": 0, "valence_spin_splitting_coefficient_α_eV_Å": 0, "conduction_spin_splitting_meV": 0, "conduction_spin_splitting_coefficient_α_eV_Å": 0}, "structure": {"cell": {"a": 3.52, "c": 11.52}, "sites": [["Y", "2a", 0, 0, 0], ["Ga", "2c", "1/3", "2/3", 0.25], ["O", "2b", 0, 0, 0.25], ["O", "4f", "1/3", "2/3", 0.0871]], "relaxed_in": "r²SCAN", "starting_structure": "a calculated one from the Alexandria database"}, "ground_state": {"method": "r²SCAN", "program": "dft", "energy_above_hull_meV_per_atom": 56, "magnetic_order": "none"}, "notes_on_the_results": {"notes": ["Without the coupling, neither edge is a threefold level that lies clear of the other bands, so no split-off energy is given.", "The remaining notes are on the crystal's structure and ground state.", "Another structure of this formula, one built by analogy in space group Pnma, lies 25 meV per atom below the crystal."]}, "run_times": {"this_property": ["r²SCAN+SOC single point with band energies (10 atoms, 98 k-points, with a search for the band edges over many further k-points): 8 s on 16 vCPUs (AMD EPYC)."]}}